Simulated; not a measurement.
{"title": "I* + H* → HI(g), at two neighbouring top atoms (Ge–I and Ge–H) on otherwise H-covered Ge(111)", "sort": "recombinative desorption", "process": "epitaxy on Ge from the vapour, or its doping, pretreatment or contamination", "equation": "I* + H* → HI(g)", "surface": "H-covered Ge(111): unreconstructed. Each dangling bond bears H, except at the reacting site. The site is two neighbouring top atoms (Ge and Ge), of which the first bears I and the second H. In the equation, * marks a group on the surface.", "series": [{"series": "recombinative desorption, as the reaction changes (crystal: Ge; face: (111); cover of the other sites: H; site: two neighbouring top atoms)", "what_changes": "the reaction", "here": "I* + H* → HI(g), at two neighbouring top atoms (Ge–I and Ge–H)"}, {"series": "recombinative desorption, as the crystal changes (reaction: I* + H* → HI(g); face: (111); cover of the other sites: H; site: two neighbouring top atoms)", "what_changes": "the crystal", "here": "Ge, at two neighbouring top atoms (Ge–I and Ge–H)"}, {"series": "recombinative desorption, as the face changes (reaction: I* + H* → HI(g); crystal: Ge; cover of the other sites: H)", "what_changes": "the face", "here": "(111), at two neighbouring top atoms (Ge–I and Ge–H)"}, {"series": "recombinative desorption, as the site's atoms change (reaction: I* + H* → HI(g); crystal: Ge; face: (111); cover of the other sites: H; site: two neighbouring top atoms)", "what_changes": "the site's atoms", "here": "at two neighbouring top atoms (Ge–I and Ge–H)"}], "method": {"slab": "The slab has 8 atomic layers, and was built at the bulk's r²SCAN+rVV10 lattice constants. Its lowest two layers are held, as is the underside's ending of H. The top's reconstruction and cover were chosen, and weren't tested against others. For this record DFT relaxed all but the 27 held atoms of the slab's 90 (Ge₇₂H₁₇I), in a periodic cell of 12.00 by 12.00 Å at 120° (1.25 nm²) that is 27.5 Å high.", "dft": "Plane-wave PAW DFT in our DFT code, with a cutoff of 510 eV (around which the plane waves fade out), a 2×2 mesh of k-points shifted from Γ by 0.5 and 0.5 of a step, Gaussian smearing of 0.02 eV and a dipole correction. Each gas is one molecule in a box, at the same cutoff. Structures were converged on r²SCAN+rVV10's own forces, to 0.03 eV/Å unless a doubt says otherwise, by our optimiser, in which a learned potential only chooses the next point. Each energy is then a single point with a search for lower electronic states, magnetic ones included. The values in HSE06-D3(BJ), rev-vdW-DF2 and RPBE are such single points on r²SCAN+rVV10's structures, and not those methods' own minima or saddles. RPBE has no dispersion term, so can put a state that dispersion binds, as it does a large adsorbed molecule, far too high.", "search": "Paths were searched with the potential PET-MAD (PET-MAD-S 1.6, learned from r²SCAN without spin), with D3(BJ) added. From 1 choice of reacting atoms it relaxed 80 poses with the bonds half made, tried to climb from 1 of them to saddles, and drove the bonds from 10 other starts, and found 10 paths, repeats included. One of the lowest paths was then tried in DFT. A lower path, or another reaction altogether, may exist.", "zero_point_terms": "They are harmonic, from the vibrations of 9 atoms at and around the reacting bonds, with all the others held. Each is for r²SCAN+rVV10's own states, and needn't suit a method whose value is between others."}, "known_errors": ["This sort of step missed our check against measurements. Against 6 measured barriers to the desorption of H₂ from Si, Ge and diamond, and of HCl and HBr from Ge, with zero-point terms added and the lowest of our mechanisms for each, r²SCAN+rVV10 was off by 0.33 eV on average (15% of their mean size), and too high in 4. On the same structures the error was 0.34 eV (15%) in HSE06-D3(BJ), 0.43 eV (19%) in rev-vdW-DF2, 0.49 eV (21%) in RPBE. Of 8 differences over 0.3 eV between those cases, r²SCAN+rVV10 had the right sign in 8, and was off by 0.63 eV (39%) on average. Most of the references rest on desorption peaks with an assumed prefactor, and are uncertain by about 15%. The largest misses, on diamond, are each for one mechanism. ", "In 94 random steps of this kind, a second search with two to four times the tries found a path more than 0.1 eV lower, or one with no barrier, in 6, where barriers averaged 1.0 eV. Six slower ones hadn't ended, and neither search can find a mechanism that wasn't among its routes.", "On our structures, mostly of non-metals, VASP's single points repeated 133 of r²SCAN+rVV10's barriers to 0.008 eV on average (1% of their mean size), and 159 reaction energies to 0.012 eV (1%). A finer k-mesh moved such values by under 0.01 eV on average (under 1%), and by 0.17 eV at most.", "Energies are electronic ones, extrapolated to no smearing, with no zero-point, thermal or entropy terms and no spin–orbit coupling. They hold for this slab and coverage, and the slab's size wasn't varied for this case."], "reacting_bonds": {"site_and_mechanism": "the two groups join and leave", "bonds_to_form": ["I89–H90"], "bonds_to_break": ["Ge1–H90"], "bonds_free_to_break_or_stay": ["Ge5–I89"]}, "outcome": "No saddle was found. The atoms were dragged into the product's bonding, and fell out of it when they were let go. So as far as it was followed, the step needs only the rise to the products apart. The rest of the way to the gas wasn't calculated.", "values": [{"quantity": "rise with no saddle", "definition": "The energy of the products apart less that of the surface before the step. r²SCAN+rVV10 found no saddle on the way. The other methods didn't test for one.", "eV": {"r²SCAN+rVV10": 2.73, "HSE06-D3(BJ)": 2.86, "rev-vdW-DF2": 2.26, "RPBE": 1.87}, "agreement": "The slab's 3 methods with dispersion span 0.60 eV, or 22% of r²SCAN+rVV10's value.", "zero_point_term_to_add_eV": {"r²SCAN+rVV10": -0.09}}, {"quantity": "reaction energy", "definition": "The energy of the products apart less that of the surface before the step. It's negative where the step releases energy. The surface after is the lowest of 3 relaxed forms.", "eV": {"r²SCAN+rVV10": 2.73, "HSE06-D3(BJ)": 2.86, "rev-vdW-DF2": 2.26, "RPBE": 1.87}, "agreement": "The slab's 3 methods with dispersion agree on the sign, and span 0.60 eV, or 22% of r²SCAN+rVV10's value. RPBE, without dispersion, has the same sign as r²SCAN+rVV10.", "zero_point_term_to_add_eV": {"r²SCAN+rVV10": -0.09}}], "states": {"about": "All of these are r²SCAN+rVV10's, unless a key names another method. An atom's number is its place in the cell, and a bonded neighbour is any atom within about 1.3 times the sum of the covalent radii, which at a saddle can be a mere contact. Energies count from the surface before the step, with any arriving gas far away. Stiff vibrations are the harmonic ones above 1300 cm⁻¹, of the atoms around the reacting bonds alone. Bader's charges are left out where their basins were doubtful, and on a slab with covalent bonds between like atoms, where their signs can mislead. Löwdin's are on another scale, and are too positive by the electrons that their orbitals miss, as their mean shows. A slab's gap and edges are those of the whole thin slab at its k-points, surface states and underside included, so they aren't the material's own. Those points omit Γ, so they can overstate even the slab's gap, and serve only to compare states. Where a molecule has no bound empty level, its LUMO is a state of its box. The dipole is the whole cell's, and is positive where its positive end is on top.", "in_order": [{"state": "the surface before the step", "is": "a minimum", "energy_eV": 0.0, "lengths_Å": {"I89–H90": 4.11, "Ge1–H90": 1.54, "Ge5–I89": 2.57}, "stiff_vibrations_per_cm": [2050], "bonded_neighbours_Å": {"Ge1": "H90 1.54, Ge14 2.44, Ge10 2.44, Ge13 2.44", "Ge5": "Ge18 2.44, Ge14 2.44, Ge17 2.44, I89 2.57", "I89": "Ge5 2.57", "H90": "Ge1 1.54"}, "loewdin_charges_e": {"Ge1": 0.1, "Ge5": 0.14, "I89": -0.15, "H90": -0.01, "mean of all atoms": 0.03}, "gap_eV": {"r²SCAN+rVV10": 1.31, "HSE06-D3(BJ)": 1.64}, "band_edges_from_the_vacuum_eV": {"r²SCAN+rVV10": {"highest_filled": -4.89, "lowest_empty": -3.58}, "HSE06-D3(BJ)": {"highest_filled": -5.06, "lowest_empty": -3.41}}, "dipole_e_Å": -0.18}, {"state": "the path's start", "is": "a minimum", "energy_eV": 0.0, "lengths_Å": {"I89–H90": 4.11, "Ge1–H90": 1.54, "Ge5–I89": 2.57}}, {"state": "the path's end", "is": "no minimum, but the point to which the atoms were dragged", "energy_eV": 2.46, "lengths_Å": {"I89–H90": 1.62, "Ge1–H90": 3.35, "Ge5–I89": 4.34}}, {"state": "the surface after the step", "is": "a minimum", "bonded_neighbours_Å": {"Ge1": "Ge13 2.50, Ge14 2.50, Ge10 2.50", "Ge5": "Ge14 2.41, Ge18 2.42, Ge17 2.42"}, "loewdin_charges_e": {"Ge1": -0.11, "Ge5": 0.2, "mean of all atoms": 0.03}, "gap_eV": {"r²SCAN+rVV10": 0.34, "HSE06-D3(BJ)": 0.66}, "band_edges_from_the_vacuum_eV": {"r²SCAN+rVV10": {"highest_filled": -4.75, "lowest_empty": -4.41}, "HSE06-D3(BJ)": {"highest_filled": -4.88, "lowest_empty": -4.23}}, "dipole_e_Å": -0.11}, {"state": "the leaving gas", "is": "a molecule of HI", "lengths_Å": {"I89–H90": 1.61}, "stiff_vibrations_per_cm": [2319], "bonded_neighbours_Å": {"I89": "H90 1.61", "H90": "I89 1.61"}, "loewdin_charges_e": {"I89": -0.04, "H90": 0.11, "mean of all atoms": 0.04}, "homo_lumo_gap_eV": {"r²SCAN+rVV10": 5.62, "HSE06-D3(BJ)": 6.2}}]}, "structures": {"about": "Positions in Å of the reacting groups and the atoms that hold them, with the vacuum along +z. The slab is periodic in its plane, so two bonded atoms may be printed a cell apart. The minima and saddles are r²SCAN+rVV10's.", "the path's start": "Ge1 0.01 2.30 18.11; Ge5 2.01 5.77 18.03; Ge10 0.01 -0.01 17.32; Ge13 -1.99 3.46 17.32; Ge14 2.01 3.43 17.31; Ge17 -0.01 6.94 17.31; Ge18 4.03 6.93 17.31; I89 2.02 5.76 20.59; H90 0.02 2.30 19.65", "the surface after the step": "Ge1 -0.02 2.27 18.64; Ge5 2.02 5.70 17.68; Ge10 0.01 0.11 17.37; Ge13 -1.87 3.36 17.37; Ge14 1.88 3.31 17.40; Ge17 -0.03 6.92 17.31; Ge18 4.06 6.94 17.30"}, "run_times": ["relaxations with the learned potential PET-MAD and D3(BJ) (90 atoms): 21 s on 8 vCPUs (AMD EPYC).", "search for the step's paths with the learned potential PET-MAD and D3(BJ) (90 atoms): 351 s on 16 vCPUs (Intel Xeon).", "r²SCAN+rVV10 relaxation in our DFT code, with the learned potential PET-MAD choosing the steps, 6 runs (88 to 90 atoms): 63 to 955 s each on 16 vCPUs (AMD EPYC, Intel Xeon).", "r²SCAN+rVV10 single point in our DFT code, with a search for lower electronic states, 8 runs (88 to 90 atoms): 203 to 1,067 s each on 16 vCPUs (AMD EPYC, Intel Xeon, Intel Xeon 6975P-C).", "r²SCAN+rVV10 search for saddles and their ends in our DFT code, with the learned potential PET-MAD choosing the steps (90 atoms): 9,519 s on 16 vCPUs (Intel Xeon).", "r²SCAN+rVV10 relaxation of a molecule in our DFT code, with the learned potential PET-MAD choosing the steps (2 atoms): 20 s on 8 vCPUs (Intel Xeon).", "r²SCAN+rVV10 single point of a molecule in our DFT code, with a search for lower electronic states (2 atoms): 17 s on 8 vCPUs (AMD EPYC 9755).", "rev-vdW-DF2 single point of a molecule in our DFT code, with a search for lower electronic states (2 atoms): 18 s on 8 vCPUs (AMD EPYC 9755).", "RPBE single point of a molecule in our DFT code, with a search for lower electronic states (2 atoms): 10 s on 8 vCPUs (Intel Xeon).", "HSE06-D3(BJ) single point of a molecule in our DFT code, with a search for lower electronic states (2 atoms): 22 s on 8 vCPUs (Intel Xeon).", "rev-vdW-DF2 single point in our DFT code, with a search for lower electronic states, 2 runs (88 to 90 atoms): 183 to 253 s each on 16 vCPUs (AMD EPYC 9755, Intel Xeon).", "RPBE single point in our DFT code, with a search for lower electronic states, 2 runs (88 to 90 atoms): 120 to 209 s each on 16 vCPUs (Intel Xeon, Intel Xeon 6975P-C).", "HSE06-D3(BJ) single point in our DFT code, with a search for lower electronic states, 2 runs (88 to 90 atoms): 30 to 37 s each on one H100.", "r²SCAN+rVV10 force constants by finite differences in our DFT code, 2 runs (88 to 90 atoms): 1,085 to 1,728 s each on 16 vCPUs (AMD EPYC 9755, Intel Xeon).", "r²SCAN+rVV10 force constants by finite differences in our DFT code (2 atoms): 38 s on 8 vCPUs (Intel Xeon)."]}